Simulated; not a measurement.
{"formula": "Ca3Cu2Zn2P4", "space_group": "P-3m1", "property": "surface energy and band edges", "of": {"face": "(0 1 -1 3)", "termination": "Zn, with P at 0.25 Å beneath it as cut"}, "method": {"name": "r²SCAN on a slab, with HSE06 for the band edges that are marked so", "program": "dft", "known_error": "In our tests on ten faces, ionisation energies were on average 0.4 eV off in HSE06 and 0.8 in r²SCAN, and up to 1.1 and 1.7 too low (MgO), and seven faces' affinities 0.3 and 0.4 eV off on average, and up to 0.9 and 1.2; the surface energy is untested."}, "notes": ["The band edges are the crystal's own, and leave out the face's states in the gap.", "The cut breaks 11.1 Ca–P (2.93 to 3.04 Å), 2.8 Cu–P (2.32 Å), 2.8 Zn–P (2.42 Å) and 1.4 Zn–Zn (2.95 Å) bonds per nm², for the two new faces together.", "The Zn–Zn pairs were taken for bonds by their distances alone. Here those atoms are at most weakly bonded to each other, so those pairs are better read as contacts.", "The slab is bare and stoichiometric. A learned potential (PET-OMat) chose its cut and starting positions, from which r²SCAN relaxed it, with its middle held. A reconstruction may have been missed."], "caution": "The crystal's structure or ground state is in some doubt; see the notes after the results.", "values": {"surface_energy_J_per_m2": 0.85, "ionisation_energy_eV": 3.19, "electron_affinity_eV": 3.01, "ionisation_energy_hse06_eV": 3.4, "electron_affinity_hse06_eV": 2.75, "gap_at_face_eV": 0.02, "empty_surface_states_below_conduction_bottom_eV": 0.17, "tensile_surface_stress_averaged_over_directions_N_per_m": 0.1, "outer_atoms_move_out_from_slab_middle_A": {"Zn": -0.45}}, "structure": {"cell": {"a": 4.014, "c": 14.674}, "sites": [["Ca", "1a", 0, 0, 0], ["Ca", "2c", 0, 0, 0.268], ["Cu", "2d", "1/3", "2/3", 0.1352], ["Zn", "2d", "1/3", "2/3", 0.562], ["P", "2d", "1/3", "2/3", 0.3903], ["P", "2d", "1/3", "2/3", 0.8658]], "relaxed_in": "r²SCAN", "starting_structure": "a measured one from the Crystallography Open Database", "slab": {"atoms": 66, "thickness_A": 17.0, "surface_cell": {"a": 4.01, "b": 18.11, "gamma": 96.4}}}, "ground_state": {"method": "r²SCAN", "program": "dft", "energy_above_hull_meV_per_atom": 0, "magnetic_order": "none"}, "notes_on_the_results": {"notes": ["The remaining notes are on the crystal's structure and ground state.", "In r²SCAN, a gap as narrow as this crystal's is often half the real one, or less."]}, "run_times": {"this_property": ["The learned potential PET-OMat, first guess at the structure, which DFT may not use (11 atoms): 9 s on 4 vCPUs (Intel Xeon).", "The learned potential PET-OMat, screening and relaxations of candidate slabs, 3 runs (at most 128 atoms): from 71 s (1 face) to 3.5 min (13 faces) on 16 vCPUs (AMD EPYC), summing to 6.0 min.", "r²SCAN relaxation in a fixed cell (11 atoms, 36 k-points, cell with vacuum, 3 steps): 13 s on 4 vCPUs (AMD EPYC).", "r²SCAN relaxation in a fixed cell, 6 runs (cell with vacuum): from 9 s (22 atoms, 36 k-points, 2 steps) to 2.3 min (66 atoms, 27 k-points, 5 steps) on 16 vCPUs (AMD EPYC), summing to 6.5 min.", "r²SCAN single point, 6 runs: from 7 s (11 atoms, 16 k-points, cell with vacuum) to 34 s (44 atoms, 4 k-points, cell with vacuum) on 4 vCPUs (AMD EPYC), summing to 1.7 min.", "r²SCAN single point, 6 runs: from 28 s (44 atoms, 10 k-points, cell with vacuum) to 2.3 min (66 atoms, 56 k-points, cell with vacuum) on 16 vCPUs (AMD EPYC), summing to 6.8 min.", "r²SCAN single point with band energies, 2 runs (cell with vacuum): 11 s (22 atoms, 49 k-points, bands at 16 k-points) and 93 s (66 atoms, 14 k-points, bands at 14 k-points) on 16 vCPUs (AMD EPYC).", "r²SCAN single point with band energies (11 atoms, 98 k-points, bands at 1 k-point): 9 s on 4 vCPUs (AMD EPYC).", "HSE06 single point with band energies (11 atoms, 98 k-points, bands at 1 k-point): 27 s on 16 vCPUs (AMD EPYC).", "HSE06 single point, 3 runs (cell with vacuum): from 27 s (11 atoms, 16 k-points) to 3.7 h (44 atoms, 10 k-points) on 16 vCPUs (AMD EPYC), summing to 4.1 h.", "Together these used 72 vCPU-hours.", "These runs were for 3 cuts of its faces together."]}}